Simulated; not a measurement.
{"formula": "Ba2Y(CO3)2F3", "space_group": "Pbcn", "property": "band gap", "method": {"name": "HSE06, without phonons or spin–orbit coupling, but for the values that name the coupling", "program": "dft"}, "notes": ["HSE06's band edges were sought on its k-mesh, at points where the ground state's bands lie at or near their edges, and where its own levels pointed to a narrower gap. So a place that symmetry doesn't fix is usually taken from those bands, and is only rough.", "Coordinates of k are in the reciprocal axes of the conventional cell."], "values": {"band_gap_eV": 7.36, "gap_type": "indirect, but nearly direct", "valence_top_at": "near k = (0.42, 0, 0)", "conduction_bottom_at": "near k = (0, 0.41, 0)", "least_direct_gap_eV": 7.38, "least_direct_gap_at": "near k = (0, 0.38, 0)", "band_gap_with_spin_orbit_eV": 7.36}, "structure": {"cell": {"a": 9.467, "b": 6.96, "c": 11.805}, "sites": [["Ba", "8d", 0.1203, 0.2382, 0.0711], ["Y", "4c", 0, 0.7726, 0.25], ["C", "8d", 0.1943, 0.4795, 0.3204], ["O", "8d", 0.0894, 0.4797, 0.8862], ["O", "8d", 0.1876, 0.4562, 0.7176], ["O", "8d", 0.202, 0.1197, 0.8552], ["F", "4c", 0, 0.1003, 0.25], ["F", "8d", 0.0941, 0.1504, 0.578]], "relaxed_in": "r²SCAN", "starting_structure": "a measured one from the Crystallography Open Database"}, "ground_state": {"method": "r²SCAN", "program": "dft", "energy_above_hull_meV_per_atom": 0, "band_gap_eV": 6.08, "magnetic_order": "none"}, "notes_on_the_results": {"notes": ["Spin–orbit coupling doesn't change the gap in r²SCAN on this structure, and so is taken not to change HSE06's."], "on_the_method": {"known_error": "In our tests on 19 crystals other than halides to which it gave over 6 eV, HSE06 missed the measured gap, mostly an edge of absorption, by 0.65 eV on average, and was usually too narrow."}}, "run_times": {"this_property": ["HSE06 single point with band energies (56 atoms, 8 k-points, bands at 9 k-points): 1.8 min on 32 vCPUs (AMD EPYC).", "r²SCAN+SOC single point with band energies (56 atoms, 12 k-points, with a search for the band edges over many further k-points): 82 s on 16 vCPUs (AMD EPYC).", "Together these used 80 vCPU-minutes.", "Of these, the runs added for a study of the band edges with spin–orbit coupling (methods run: r²SCAN+SOC) used 22 vCPU-minutes.", "A calculation may also rest on runs that weren't added for it."]}}